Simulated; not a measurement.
{"formula": "Sc2AlMoO6", "space_group": "R3", "property": "Bader charges", "method": {"name": "r²SCAN+U (U = 2.7 eV on Mo), with Bader's analysis of the density", "program": "our DFT code", "known_error": "In our tests on over 100 crystals, our DFT code's and VASP's mean charges of an element differed by 0.01 e in the median, and by about 0.3 e at most, in perchlorates, where our DFT code's match a calculation with all the electrons."}, "notes": ["A Bader charge is not an oxidation state: in a salt it's usually smaller, and in an alloy it also counts how the atoms share the space.", "Our own script averages the atoms' charges, and gives any maximum of the density on a bond between two like atoms of a non-metal or metalloid to those atoms.", "The remaining notes are on the crystal's structure and ground state.", "In r²SCAN+U, our DFT code puts Mo₂O₃, of which our lists have no measured sample, 0.2 eV per Mo below a mixture of Mo and MoO₂, with the metal at its fitted energy. VASP, whose U acts on other orbitals, puts it 0.1 eV above. So the energy of a reaction in which trivalent Mo changes its valence is unsure by a few tenths of an eV per Mo, which can bear on the energy above the hull.", "The gap in r²SCAN+U may be too narrow, but a U on Mo or W can also open a gap in a crystal that is really a metal.", "r²SCAN+U can choose the wrong magnetic order, or give one to a crystal that really has none."], "structure": {"cell": {"a": 5.21, "c": 13.876}, "sites": [["Sc", "3a", 0, 0, 0], ["Sc", "3a", 0, 0, 0.5], ["Al", "3a", 0, 0, 0.2084], ["Mo", "3a", 0, 0, 0.7087], ["O", "9b", 0.0342, 0.3341, 0.2748], ["O", "9b", 0.0517, 0.6756, 0.782]], "relaxed_in": "r²SCAN+U (U = 2.7 eV on Mo)", "starting_structure": "a calculated one from the Alexandria database"}, "values": {"mean_charges_e": {"Sc": 2.09, "Al": 2.59, "Mo": 1.93, "O": -1.45}, "mean_basin_volumes_Å3": {"Sc": 8.5, "Al": 3.3, "Mo": 12.3, "O": 12.7}}, "ground_state": {"method": "r²SCAN+U", "program": "our DFT code", "energy_above_hull_meV_per_atom": 58, "magnetic_order": "antiferromagnetic"}, "run_times": {"this_property": ["Our DFT code, r²SCAN+U single point with Bader charges (20 atoms, 216 k-points, spin-polarised): 76 s on 16 vCPUs (AMD EPYC)."]}}